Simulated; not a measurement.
{"formula": "Mg2Mo3O8", "space_group": "P6_3mc", "property": "large polarons", "method": {"name": "r²SCAN+U (U = 2.7 eV on Mo), by Fröhlich's model and Feynman's solution of it, from the band masses, the Born charges and the vibrations at Γ", "program": "dft", "known_error": "In our tests on six simple semiconductors and halides, the electrons' coupling lay within 20% of the value that follows from measurements in five (listed by Devreese, arXiv:cond-mat/0004497) and was half of it in CuCl (whose measured phonon we took from memory), and holes, edges of d or f bands and compounds of Pb, Bi or Po weren't tested."}, "notes": ["Here k is in the reciprocal vectors of the cell that is given.", "The remaining notes are on the crystal's structure and ground state.", "In our tests on oxides, the gap in r²SCAN with a U missed measured ones by 0.5 eV on average, and was about as often too wide as too narrow.", "A U works against bonds between atoms of Mo or W, and favours moments in their place: in our tests with r²SCAN, it removed the pairs of MoO₂'s measured structure, and took the real La₂Mo₂O₇ from 9 to 67 meV per atom above the hull. This crystal has such bonds, so its energy above the hull is probably too high."], "values": {"electron_frohlich_coupling": null, "electron_polaron_binding_meV": null, "electron_polaron_mass_m_e": null, "hole_frohlich_coupling": null, "hole_polaron_binding_meV": null, "hole_polaron_mass_m_e": null, "mean_longitudinal_polar_phonon_meV": 74}, "structure": {"cell": {"a": 5.764, "c": 9.909}, "sites": [["Mg", "2b", "1/3", "2/3", 0], ["Mg", "2b", "1/3", "2/3", 0.4347], ["Mo", "6c", 0.1456, 0.8544, 0.6964], ["O", "2a", 0, 0, 0.0532], ["O", "2b", "1/3", "2/3", 0.8021], ["O", "6c", 0.1678, 0.8322, 0.3129], ["O", "6c", 0.4873, 0.5127, 0.5801]], "relaxed_in": "r²SCAN+U (U = 2.7 eV on Mo)", "starting_structure": "a measured one from the Crystallography Open Database"}, "ground_state": {"method": "r²SCAN+U", "program": "dft", "energy_above_hull_meV_per_atom": 68, "magnetic_order": "none"}, "notes_on_the_results": {"notes": ["ε∞ is 5.53 and ε₀ is 11.3, and 1/ε∞ − 1/ε₀, as a mean over directions, is 0.0942. The longitudinal polar modes that screen most lie between 48 and 102 meV.", "Electrons, at M: their bands are flat in some direction, so they have no mass, and the model doesn't apply.", "Holes, at a point near k = (0.43, 0, 0): their bands are flat in some direction, so they have no mass, and the model doesn't apply."]}, "run_times": {"this_property": ["r²SCAN+U DFPT Γ-point phonons, permittivity and Born charges with their ground state (26 atoms, 75 k-points, 144-point k-mesh for the field's response in a reduced basis): 24 min on 16 vCPUs (Intel Xeon).", "r²SCAN+U single point with band energies, 2 runs (26 atoms, 196 k-points): 32 s (bands at 49 k-points) and 38 s (bands at 91 k-points) on 16 vCPUs (Intel Xeon).", "r²SCAN+U single point with band energies, 3 runs (26 atoms, 196 k-points, bands at 3 k-points): 30 to 37 s each on 4 vCPUs (AMD EPYC), summing to 99 s.", "Together these used 6.8 vCPU-hours."]}}